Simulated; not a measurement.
{"formula": "Sr5Ir3O12", "space_group": "P-62m", "property": "phonon-limited electrical resistivity", "method": {"name": "An attempt at harmonic phonons and their coupling to each spin's electrons by linear response in PBEsol, without spin–orbit coupling", "program": "dft", "known_error": "It leaves out magnons and disorder of the spins, and in our tests it gave 0.24 to 0.79 times the measured resistivities of seven magnets that are ordered at 300 K, and Fe's current a polarisation of 21%, against 77% measured in a film (arXiv:2412.20531)."}, "notes": ["It's in PBEsol since we don't run r²SCAN's linear response on magnets.", "The remaining notes are on the crystal's structure and ground state.", "Without a U, r²SCAN can turn an insulating oxide or halide with moments into a metal.", "The magnetic orders were compared without spin–orbit coupling, which is strong on Ir, and can change which is lowest.", "r²SCAN can give a metal moments that are too large, or that the real one lacks, and can choose the wrong order."], "caution": "The crystal's structure or ground state is in some doubt; see the notes after the results.", "values": {"resistivity_300K_microohm_cm": null}, "structure": {"cell": {"a": 9.874, "c": 3.279}, "sites": [["Sr", "2c", "1/3", "2/3", 0], ["Sr", "3f", 0.2805, 0, 0], ["Ir", "3g", 0.6647, 0, 0.5], ["O", "3f", 0.5409, 0, 0], ["O", "3f", 0.7905, 0, 0], ["O", "6k", 0.214, 0.4416, 0.5]], "relaxed_in": "r²SCAN", "starting_structure": "a guess, made by putting other elements into another crystal's structure, and relaxing or resizing it with learned potentials"}, "ground_state": {"method": "r²SCAN", "program": "dft", "energy_above_hull_meV_per_atom": 0, "magnetic_order": "ferrimagnetic", "kind_of_order_is_decided_in_this_method": false}, "notes_on_the_results": {"notes": ["No value is given. PBEsol loses its moments, so the response would be of another state than the ground state's. Either state may be the real one.", "The remaining notes are on the crystal's structure and ground state.", "The magnetic order is undecided, since the lowest states are too close to rank with confidence.", "Spin–orbit coupling takes the ground state's density of states at the Fermi level from 0.19 to 0.24 per eV per atom."]}, "run_times": {"this_property": ["PBEsol single point, 2 runs (20 atoms): 28 s (375 k-points) and 42 s (63 k-points, spin-polarised) on 4 vCPUs (AMD EPYC).", "PBEsol single point (20 atoms, 375 k-points, spin-polarised): 35 s on 16 vCPUs (AMD EPYC).", "PBEsol relaxation (20 atoms, 176 k-points, 6 steps): 17 s on 16 vCPUs (AMD EPYC).", "Together these used 19 vCPU-minutes."]}}